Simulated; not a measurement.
{"formula": "YbPd", "space_group": "Pnma", "property": "magnetic ground state among collinear orders", "method": {"name": "r²SCAN", "program": "dft", "known_error": "On compounds of Ce, Yb and the actinides in our tests, it told rightly whether a magnet has a net moment or is an antiferromagnet in 29 of 41, and gave moments to 30 of 43 that have no magnetic order. Its competing phases and elements may have used any of our builds. Put on one zero, their energies agreed within 0.13 meV per atom in nine of ten, but about one magnetic run in fifty ended in another state."}, "notes": ["The moments are spins alone, and a site's is that within a sphere whose radius is about 0.4 of its atom's shortest bond.", "The values with spin–orbit coupling rest on a further run, with no atom moved and the spins started along c. All the others leave it out.", "r²SCAN binds trivalent Yb too weakly, by about 0.6 eV for each Yb atom beyond its usual error, and divalent YbCl₂ by 0.4, in our tests against measurement. It also puts Yb's filled 4f levels too high, which narrows the gap of a compound of divalent Yb or closes it."], "caution": "Some of these results are doubtful; see the notes after them.", "values": {"magnetic_order": "antiferromagnetic", "kind_of_order_is_decided_in_this_method": false, "net_moment_μB_per_formula_unit": 0.0, "site_moments_μB": {"Yb": [0.32, -0.32]}, "with_spin_orbit": {"sizes_of_spin_moments_μB": {"Yb": 0.19}}, "without_it_on_the_same_k_points": {"sizes_of_spin_moments_μB": {"Yb": 0.31}}, "list_of_orders": [{"order": "the ground state's order (spins opposed in half of the Yb–Yb pairs at 3.71 Å, half at 3.73 Å, all at 3.79 Å and half at 5.66 Å)", "energy_meV_per_magnetic_atom": -1.5}, {"order": "spins opposed in half of the Yb–Yb pairs at 3.71 Å, half at 3.73 Å, half at 3.79 Å and 3/4 at 5.66 Å", "energy_meV_per_magnetic_atom": -1.2}, {"order": "spins opposed in half of the Yb–Yb pairs at 3.71 Å, half at 3.73 Å, none at 3.79 Å and all at 5.66 Å", "energy_meV_per_magnetic_atom": -0.8}, {"order": "spins opposed in half of the Yb–Yb pairs at 3.71 Å, half at 3.73 Å, half at 3.79 Å and 1/4 at 5.66 Å", "energy_meV_per_magnetic_atom": -0.5}, {"order": "spins opposed in all of the Yb–Yb pairs at 3.71 Å, none at 3.73 Å, all at 3.79 Å and half at 5.66 Å", "energy_meV_per_magnetic_atom": -0.5}, {"order": "parallel spins", "energy_meV_per_magnetic_atom": 0}]}, "structure": {"cell": {"a": 7.146, "b": 4.365, "c": 5.658}, "sites": [["Yb", "4c", 0.1812, 0.25, 0.1382], ["Pd", "4c", 0.0392, 0.25, 0.6485]], "relaxed_in": "r²SCAN", "starting_structure": "a calculated one from the Materials Project"}, "ground_state": {"method": "r²SCAN", "program": "dft", "energy_above_hull_meV_per_atom": 0}, "notes_on_the_results": {"notes": ["By their coarse meshes of k-points, the list's energies can be several meV off.", "The magnetic order is undecided, since the lowest states are too close to rank with confidence. One of them has a net moment of 0.3 μB per formula unit, and the values are for another. Spins are opposed in half of the Yb–Yb pairs at 3.71 Å and in half at 3.73 Å. DFT often gives a metal weak moments that the real one lacks, so this one's may not be real.", "This is the lowest state found from 14 collinear starts. The list's distances and energies, per Yb, are from rougher runs with fewer k-points, on the structure relaxed from parallel spins. With the full k-points, and relaxed only where that promised a gain, this state lies 0.6 meV per Yb below parallel spins. Relaxing this order promised next to no gain, so its structure is the one to which the parallel start relaxed. The list leaves out further states, from −0.5 up.", "Spin–orbit coupling takes the ground state's density of states at the Fermi level from 2.11 to 4.19 per eV per atom. So large a change may come from a sharp peak, and is then unreliable."]}}